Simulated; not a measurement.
{"material": "amorphous Ti₀.₆Be₀.₄O₁.₆ on GaN", "family": "amorphous insulators on GaN and silicon carbide", "design": {"channel": "GaN", "host": "Ti", "guest": "Be", "share": 0.4, "nitrogen": 0}, "what": "one periodic stack of amorphous Ti₀.₆Be₀.₄O₁.₆ and GaN(0001), with two interfaces", "formula": "Be18Ga120Ti27H18N120O81", "method": "Quenched from the melt with the learned potential PET-MAD, and partly relaxed in r²SCAN with the channel's inner planes held. The barriers use this stack's line-up, HSE06 edges for the channel, and dielectric-dependent PBE0 edges for the vibrating glass. The channel is two mirrored halves, whose backs are capped with hydrogen and face each other across a gap.", "check_against_measurements": {"summary": "Barriers for holes were compared with 18 photoemission values from three groups, mostly of simple oxides on GaN. A change of insulator within one group's values was 0.63 eV off, against 1.03 eV for predicting no change, but among the metal oxides alone it was hardly better than predicting no change. Barriers for electrons failed the same check (1.6 eV off, no better than no change), and oxynitrides, the interface's own dipole and the other properties are unchecked.", "properties": {"barrier for holes": {"bar": "missed, with an error in a change of 0.63 eV, where 0.5 was allowed and predicting no change gives 1.03", "least_change_taken_as_resolved": "0.65 eV"}}, "failed": {"barrier for electrons": "an error in a change of 1.63 eV, against a bar of 0.50 and 1.60 for predicting no change"}}, "known_limit": "Against 12 measured cases on GaN and SiC, ten of this method's conduction edges were within about 0.8 eV, as often high as low. MgO's was about 3 eV too low, and that of an oxide of Al and Ti 1.5 eV too high. So a change in the barrier for electrons between insulators was no better than predicting none.", "caveats": ["By our own rule, a cell is partly crystallised if its cations' strongest Bragg peak is over half a perfect crystal's. Glassy ones have 0.15 to 0.4 of it, and some lie between.", "The hybrid's gaps of these glasses can miss those of real films by about 2 eV either way. Silica's is 9.9 eV against a measured 8.9 (Afanas'ev and Stesmans, 2000), and MgO's barriers on GaN are 2.3 eV for holes and 0.1 for electrons, against a measured 1.2 and 2.8 (Supardan and colleagues, 2019)."], "against_photoemission": "This very pair wasn't compared. In the check's TiO₂ on GaN, the insulator's conduction edge over the channel's valence edge is 0.53 eV above one group's measured value, and the barrier for holes is 0.34 eV above one group's measured value. This design may miss by another amount.", "quench_ps": 14.4, "partly_crystallised": false, "strongest_bragg_peak_of_the_cations": 0.325, "barriers_ev": {"electrons": 0.596, "holes": 1.301}, "r2scan_gap_at_one_k_point_ev": 2.338, "largest_force_left_ev_angstrom": 0.105, "structure_from_learned_potential": {"lattice_angstrom": [[9.567, 5.524, 0.0], [-9.567, 5.524, 0.0], [0.0, 0.0, 45.043]], "sites_fractional": [["Ga", 0.0028, 0.493, 0.6245], ["Ga", 0.1646, 0.8295, 0.6206], ["Ga", 0.9982, 0.9987, 0.6211], ["Ga", 0.1661, 0.3265, 0.6219], ["Ga", 0.3308, 0.6634, 0.6211], ["Ga", 0.3297, 0.1619, 0.6212], ["Ga", 0.4971, 0.4958, 0.6224], ["Ga", 0.6619, 0.8296, 0.6221], ["Ga", 0.4968, 0.0014, 0.6237], ["Ga", 0.6681, 0.3354, 0.6263], ["Ga", 0.8342, 0.6633, 0.6243], ["Ga", 0.8265, 0.1595, 0.6239], ["N", 0.1638, 0.6611, 0.6082], ["N", 0.3322, 0.9973, 0.6073], ["N", 0.1651, 0.1627, 0.6069], ["N", 0.3324, 0.4967, 0.6075], ["N", 0.4963, 0.834, 0.6087], ["N", 0.5005, 0.3311, 0.6097], ["N", 0.6666, 0.6632, 0.6092], ["N", 0.8277, 0.9949, 0.6083], ["N", 0.6648, 0.1686, 0.6099], ["N", 0.8369, 0.4971, 0.61], ["N", 0.9968, 0.8305, 0.6088], ["N", 0.9956, 0.3232, 0.609], ["Ga", 0.1658, 0.6652, 0.5651], ["Ga", 0.3338, 0.9998, 0.5648], ["Ga", 0.1667, 0.1665, 0.5644], ["Ga", 0.3334, 0.4993, 0.5648], ["Ga", 0.4995, 0.834, 0.5653], ["Ga", 0.5009, 0.3332, 0.5658], ["Ga", 0.6672, 0.6663, 0.5656], ["Ga", 0.8325, 0.9999, 0.5652], ["Ga", 0.6666, 0.1676, 0.5662], ["Ga", 0.8339, 0.4992, 0.5663], ["Ga", 0.9991, 0.8327, 0.5653], ["Ga", 0.9991, 0.3318, 0.5658], ["N", 0.0, 0.5, 0.551], ["N", 0.1667, 0.8333, 0.551], ["N", 0.0, 0.0, 0.551], ["N", 0.1667, 0.3333, 0.551], ["N", 0.3333, 0.6667, 0.551], ["N", 0.3333, 0.1667, 0.551], ["N", 0.5, 0.5, 0.551], ["N", 0.6667, 0.8333, 0.551], ["N", 0.5, 0.0, 0.551], ["N", 0.6667, 0.3333, 0.551], ["N", 0.8333, 0.6667, 0.551], ["N", 0.8333, 0.1667, 0.551], ["Ga", 0.0, 0.5, 0.5076], ["Ga", 0.1667, 0.8333, 0.5076], ["Ga", 0.0, 0.0, 0.5076], ["Ga", 0.1667, 0.3333, 0.5076], ["Ga", 0.3333, 0.6667, 0.5076], ["Ga", 0.3333, 0.1667, 0.5076], ["Ga", 0.5, 0.5, 0.5076], ["Ga", 0.6667, 0.8333, 0.5076], ["Ga", 0.5, 0.0, 0.5076], ["Ga", 0.6667, 0.3333, 0.5076], ["Ga", 0.8333, 0.6667, 0.5076], ["Ga", 0.8333, 0.1667, 0.5076], ["N", 0.1667, 0.6667, 0.4934], ["N", 0.3333, 1.0, 0.4934], ["N", 0.1667, 0.1667, 0.4934], ["N", 0.3333, 0.5, 0.4934], ["N", 0.5, 0.8333, 0.4934], ["N", 0.5, 0.3333, 0.4934], ["N", 0.6667, 0.6667, 0.4934], ["N", 0.8333, 1.0, 0.4934], ["N", 0.6667, 0.1667, 0.4934], ["N", 0.8333, 0.5, 0.4934], ["N", 0.0, 0.8333, 0.4934], ["N", 1.0, 0.3333, 0.4934], ["Ga", 0.1667, 0.6667, 0.4499], ["Ga", 0.3333, 1.0, 0.4499], ["Ga", 0.1667, 0.1667, 0.4499], ["Ga", 0.3333, 0.5, 0.4499], ["Ga", 0.5, 0.8333, 0.4499], ["Ga", 0.5, 0.3333, 0.4499], ["Ga", 0.6667, 0.6667, 0.4499], ["Ga", 0.8333, 1.0, 0.4499], ["Ga", 0.6667, 0.1667, 0.4499], ["Ga", 0.8333, 0.5, 0.4499], ["Ga", 0.0, 0.8333, 0.4499], ["Ga", 1.0, 0.3333, 0.4499], ["N", 0.0, 0.5, 0.4357], ["N", 0.1667, 0.8333, 0.4357], ["N", 0.0, 0.0, 0.4357], ["N", 0.1667, 0.3333, 0.4357], ["N", 0.3333, 0.6667, 0.4357], ["N", 0.3333, 0.1667, 0.4357], ["N", 0.5, 0.5, 0.4357], ["N", 0.6667, 0.8333, 0.4357], ["N", 0.5, 0.0, 0.4357], ["N", 0.6667, 0.3333, 0.4357], ["N", 0.8333, 0.6667, 0.4357], ["N", 0.8333, 0.1667, 0.4357], ["Ga", 0.0, 0.5, 0.3923], ["Ga", 0.1667, 0.8333, 0.3923], ["Ga", 0.0, 0.0, 0.3923], ["Ga", 0.1667, 0.3333, 0.3923], ["Ga", 0.3333, 0.6667, 0.3923], ["Ga", 0.3333, 0.1667, 0.3923], ["Ga", 0.5, 0.5, 0.3923], ["Ga", 0.6667, 0.8333, 0.3923], ["Ga", 0.5, 0.0, 0.3923], ["Ga", 0.6667, 0.3333, 0.3923], ["Ga", 0.8333, 0.6667, 0.3923], ["Ga", 0.8333, 0.1667, 0.3923], ["N", 0.1667, 0.6667, 0.3781], ["N", 0.3333, 1.0, 0.3781], ["N", 0.1667, 0.1667, 0.3781], ["N", 0.3333, 0.5, 0.3781], ["N", 0.5, 0.8333, 0.3781], ["N", 0.5, 0.3333, 0.3781], ["N", 0.6667, 0.6667, 0.3781], ["N", 0.8333, 1.0, 0.3781], ["N", 0.6667, 0.1667, 0.3781], ["N", 0.8333, 0.5, 0.3781], ["N", 0.0, 0.8333, 0.3781], ["N", 1.0, 0.3333, 0.3781], ["H", 0.3333, 1.0, 0.3554], ["H", 0.1667, 0.1667, 0.3554], ["H", 0.3333, 0.5, 0.3554], ["H", 0.5, 0.8333, 0.3554], ["H", 0.6667, 0.6667, 0.3554], ["H", 0.6667, 0.1667, 0.3554], ["H", 0.8333, 0.5, 0.3554], ["H", 0.0, 0.8333, 0.3554], ["H", 1.0, 0.3333, 0.3554], ["Ga", 0.0007, 0.501, 0.0032], ["Ga", 0.1705, 0.8399, 0.0009], ["Ga", 0.0024, 0.9991, 0.9996], ["Ga", 0.1623, 0.3303, 0.002], ["Ga", 0.3334, 0.6699, 0.9993], ["Ga", 0.3307, 0.1678, 0.0006], ["Ga", 0.4997, 0.5, 0.9997], ["Ga", 0.674, 0.8393, 0.999], ["Ga", 0.499, 0.0008, 0.9994], ["Ga", 0.6587, 0.3278, 0.9982], ["Ga", 0.8377, 0.6672, 0.0004], ["Ga", 0.8311, 0.1721, 1.0], ["N", 0.1674, 0.6712, 0.0147], ["N", 0.3364, 0.0042, 0.0148], ["N", 0.1651, 0.1649, 0.0155], ["N", 0.3322, 0.5016, 0.0132], ["N", 0.5033, 0.8347, 0.0128], ["N", 0.4985, 0.3342, 0.0147], ["N", 0.6689, 0.6687, 0.0128], ["N", 0.8385, 0.0073, 0.0136], ["N", 0.6619, 0.1653, 0.0146], ["N", 0.8277, 0.4946, 0.0134], ["N", 0.0015, 0.8345, 0.0153], ["N", 0.9981, 0.3335, 0.0159], ["Ga", 0.1673, 0.6678, 0.0579], ["Ga", 0.3343, 0.001, 0.0578], ["Ga", 0.1664, 0.1657, 0.0581], ["Ga", 0.3334, 0.5003, 0.0572], ["Ga", 0.5009, 0.834, 0.0569], ["Ga", 0.5001, 0.3332, 0.0575], ["Ga", 0.6671, 0.6671, 0.0569], ["Ga", 0.8347, 0.0016, 0.0571], ["Ga", 0.6659, 0.1667, 0.0574], ["Ga", 0.8315, 0.4985, 0.0573], ["Ga", 0.0005, 0.834, 0.058], ["Ga", 0.9993, 0.3324, 0.0584], ["N", 0.0, 0.5, 0.0719], ["N", 0.1667, 0.8333, 0.0719], ["N", 0.0, 0.0, 0.0719], ["N", 0.1667, 0.3333, 0.0719], ["N", 0.3333, 0.6667, 0.0719], ["N", 0.3333, 0.1667, 0.0719], ["N", 0.5, 0.5, 0.0719], ["N", 0.6667, 0.8333, 0.0719], ["N", 0.5, 0.0, 0.0719], ["N", 0.6667, 0.3333, 0.0719], ["N", 0.8333, 0.6667, 0.0719], ["N", 0.8333, 0.1667, 0.0719], ["Ga", 0.0, 0.5, 0.1153], ["Ga", 0.1667, 0.8333, 0.1153], ["Ga", 0.0, 0.0, 0.1153], ["Ga", 0.1667, 0.3333, 0.1153], ["Ga", 0.3333, 0.6667, 0.1153], ["Ga", 0.3333, 0.1667, 0.1153], ["Ga", 0.5, 0.5, 0.1153], ["Ga", 0.6667, 0.8333, 0.1153], ["Ga", 0.5, 0.0, 0.1153], ["Ga", 0.6667, 0.3333, 0.1153], ["Ga", 0.8333, 0.6667, 0.1153], ["Ga", 0.8333, 0.1667, 0.1153], ["N", 0.1667, 0.6667, 0.1295], ["N", 0.3333, 1.0, 0.1295], ["N", 0.1667, 0.1667, 0.1295], ["N", 0.3333, 0.5, 0.1295], ["N", 0.5, 0.8333, 0.1295], ["N", 0.5, 0.3333, 0.1295], ["N", 0.6667, 0.6667, 0.1295], ["N", 0.8333, 1.0, 0.1295], ["N", 0.6667, 0.1667, 0.1295], ["N", 0.8333, 0.5, 0.1295], ["N", 0.0, 0.8333, 0.1295], ["N", 1.0, 0.3333, 0.1295], ["Ga", 0.1667, 0.6667, 0.173], ["Ga", 0.3333, 1.0, 0.173], ["Ga", 0.1667, 0.1667, 0.173], ["Ga", 0.3333, 0.5, 0.173], ["Ga", 0.5, 0.8333, 0.173], ["Ga", 0.5, 0.3333, 0.173], ["Ga", 0.6667, 0.6667, 0.173], ["Ga", 0.8333, 1.0, 0.173], ["Ga", 0.6667, 0.1667, 0.173], ["Ga", 0.8333, 0.5, 0.173], ["Ga", 0.0, 0.8333, 0.173], ["Ga", 1.0, 0.3333, 0.173], ["N", 0.0, 0.5, 0.1872], ["N", 0.1667, 0.8333, 0.1872], ["N", 0.0, 0.0, 0.1872], ["N", 0.1667, 0.3333, 0.1872], ["N", 0.3333, 0.6667, 0.1872], ["N", 0.3333, 0.1667, 0.1872], ["N", 0.5, 0.5, 0.1872], ["N", 0.6667, 0.8333, 0.1872], ["N", 0.5, 0.0, 0.1872], ["N", 0.6667, 0.3333, 0.1872], ["N", 0.8333, 0.6667, 0.1872], ["N", 0.8333, 0.1667, 0.1872], ["Ga", 0.0, 0.5, 0.2306], ["Ga", 0.1667, 0.8333, 0.2306], ["Ga", 0.0, 0.0, 0.2306], ["Ga", 0.1667, 0.3333, 0.2306], ["Ga", 0.3333, 0.6667, 0.2306], ["Ga", 0.3333, 0.1667, 0.2306], ["Ga", 0.5, 0.5, 0.2306], ["Ga", 0.6667, 0.8333, 0.2306], ["Ga", 0.5, 0.0, 0.2306], ["Ga", 0.6667, 0.3333, 0.2306], ["Ga", 0.8333, 0.6667, 0.2306], ["Ga", 0.8333, 0.1667, 0.2306], ["N", 0.1667, 0.6667, 0.2449], ["N", 0.3333, 1.0, 0.2449], ["N", 0.1667, 0.1667, 0.2449], ["N", 0.3333, 0.5, 0.2449], ["N", 0.5, 0.8333, 0.2449], ["N", 0.5, 0.3333, 0.2449], ["N", 0.6667, 0.6667, 0.2449], ["N", 0.8333, 1.0, 0.2449], ["N", 0.6667, 0.1667, 0.2449], ["N", 0.8333, 0.5, 0.2449], ["N", 0.0, 0.8333, 0.2449], ["N", 1.0, 0.3333, 0.2449], ["H", 0.3333, 1.0, 0.2675], ["H", 0.1667, 0.1667, 0.2675], ["H", 0.3333, 0.5, 0.2675], ["H", 0.5, 0.8333, 0.2675], ["H", 0.6667, 0.6667, 0.2675], ["H", 0.6667, 0.1667, 0.2675], ["H", 0.8333, 0.5, 0.2675], ["H", 0.0, 0.8333, 0.2675], ["H", 1.0, 0.3333, 0.2675], ["Ti", 0.7858, 0.0838, 0.7981], ["O", 0.1773, 0.014, 0.7065], ["Ti", 0.8053, 0.9427, 0.9252], ["O", 0.2079, 0.015, 0.8434], ["O", 0.0744, 0.4745, 0.8073], ["O", 0.1843, 0.8336, 0.6607], ["Ti", 0.8413, 0.7972, 0.7378], ["Ti", 0.8372, 0.6326, 0.8362], ["O", 0.9116, 0.145, 0.7672], ["O", 0.8051, 0.2176, 0.9615], ["O", 0.0209, 0.4849, 0.9626], ["O", 0.8989, 0.6759, 0.7287], ["O", 0.1692, 0.2608, 0.8581], ["O", 0.685, 0.0417, 0.918], ["O", 0.2615, 0.519, 0.7656], ["Be", 0.9049, 0.356, 0.9471], ["O", 0.9356, 0.8342, 0.8551], ["O", 0.4217, 0.4221, 0.8301], ["Ti", 0.298, 0.9723, 0.683], ["O", 0.7953, 0.7374, 0.8089], ["O", 0.3162, 0.6859, 0.9589], ["Ti", 0.8819, 0.0437, 0.6881], ["O", 0.4816, 0.7757, 0.8534], ["O", 0.6264, 0.812, 0.6627], ["O", 0.4123, 0.861, 0.9015], ["O", 0.4555, 0.1313, 0.9155], ["O", 0.1014, 0.6273, 0.7559], ["Be", 0.4911, 0.4202, 0.6934], ["Ti", 0.8109, 0.401, 0.8789], ["Ti", 0.6597, 0.1876, 0.9287], ["O", 0.8901, 0.1914, 0.8281], ["Be", 0.5594, 0.5716, 0.7391], ["O", 0.4428, 0.5444, 0.883], ["O", 0.7238, 0.8753, 0.9597], ["Ti", 0.0203, 0.8122, 0.9371], ["Ti", 0.0515, 0.1187, 0.7771], ["O", 0.0502, 0.4737, 0.6625], ["O", 0.6231, 0.5094, 0.7135], ["Ti", 0.5603, 0.0527, 0.7481], ["O", 0.3323, 0.627, 0.6621], ["O", 0.3115, 0.1843, 0.9599], ["O", 0.1716, 0.4868, 0.7081], ["Be", 0.3667, 0.7939, 0.8692], ["Ti", 0.1959, 0.188, 0.6889], ["O", 0.6553, 0.2239, 0.8828], ["O", 0.8437, 0.6509, 0.6649], ["O", 0.2076, 0.9268, 0.7607], ["O", 0.6819, 0.6572, 0.8639], ["O", 0.5012, 0.509, 0.6645], ["O", 0.6499, 0.0509, 0.715], ["O", 0.3231, 0.8724, 0.7131], ["Be", 0.8131, 0.7771, 0.8808], ["O", 0.7037, 0.4485, 0.8461], ["O", 0.5698, 0.394, 0.9006], ["O", 0.4481, 0.6044, 0.7202], ["O", 0.6829, 0.369, 0.6672], ["Ti", 0.071, 0.5792, 0.844], ["O", 0.6569, 0.8309, 0.8961], ["Be", 0.1931, 0.4732, 0.6734], ["O", 0.4893, 0.1699, 0.7412], ["Ti", 0.163, 0.5965, 0.9365], ["Ti", 0.4619, 0.3302, 0.938], ["O", 0.357, 0.3086, 0.7081], ["O", 0.9854, 0.6434, 0.8171], ["Ti", 0.1269, 0.8732, 0.8675], ["O", 0.4981, 0.4777, 0.959], ["O", 0.9378, 0.6095, 0.8708], ["Ti", 0.3952, 0.2445, 0.7586], ["O", 0.3741, 0.2026, 0.7976], ["Ti", 0.2635, 0.814, 0.7504], ["O", 0.4871, 0.0056, 0.9577], ["O", 0.2013, 0.8833, 0.9603], ["O", 0.6705, 0.1322, 0.7807], ["O", 0.1676, 0.4741, 0.9107], ["O", 0.7818, 0.1151, 0.6646], ["O", 0.4376, 0.8824, 0.766], ["O", 0.304, 0.1369, 0.6614], ["O", 0.9125, 0.4769, 0.7119], ["O", 0.4933, 0.0258, 0.6648], ["O", 0.6792, 0.8934, 0.8064], ["Be", 0.5135, 0.2256, 0.8864], ["O", 0.9856, 0.0226, 0.8104], ["Be", 0.0326, 0.4729, 0.6965], ["Ti", 0.1324, 0.1691, 0.9382], ["O", 0.8039, 0.876, 0.7073], ["Be", 0.287, 0.5294, 0.7309], ["Be", 0.5734, 0.9078, 0.9029], ["O", 0.9691, 0.1062, 0.9166], ["Ti", 0.2562, 0.418, 0.8855], ["O", 0.0308, 0.1668, 0.7083], ["Be", 0.5365, 0.7878, 0.8218], ["Be", 0.9055, 0.8792, 0.8233], ["Ti", 0.4921, 0.6605, 0.6805], ["Be", 0.6688, 0.7442, 0.7917], ["O", 0.9879, 0.9453, 0.7547], ["O", 0.2183, 0.7638, 0.8575], ["O", 0.4314, 0.2436, 0.8601], ["O", 0.8779, 0.8195, 0.9119], ["Ti", 0.3727, 0.4789, 0.7932], ["O", 0.5002, 0.6561, 0.8027], ["O", 0.2088, 0.1628, 0.7526], ["Ti", 0.295, 0.2093, 0.8336], ["O", 0.115, 0.2816, 0.963], ["O", 0.1804, 0.9486, 0.9038], ["O", 0.9023, 0.6867, 0.9618], ["Ti", 0.7784, 0.5177, 0.6922], ["Be", 0.9733, 0.5937, 0.736], ["Ti", 0.5446, 0.4575, 0.8633], ["O", 0.1817, 0.295, 0.8019], ["O", 0.8346, 0.3683, 0.9188], ["Be", 0.6348, 0.0679, 0.6815], ["O", 0.6738, 0.7068, 0.7576], ["O", 0.4663, 0.4433, 0.7641], ["Ti", 0.3466, 0.9492, 0.9306], ["O", 0.2857, 0.2978, 0.9136], ["O", 0.9975, 0.0336, 0.661], ["O", 0.1971, 0.3344, 0.6624], ["O", 0.0279, 0.9828, 0.9584], ["O", 0.9461, 0.3926, 0.8595], ["Be", 0.1332, 0.5314, 0.7762], ["Ti", 0.0742, 0.3286, 0.832], ["Be", 0.1448, 0.998, 0.741], ["O", 0.0991, 0.7024, 0.9204], ["O", 0.6088, 0.2993, 0.9576], ["O", 0.2011, 0.5019, 0.853], ["Be", 0.5585, 0.7058, 0.8742]]}, "structure_after_r2scan": {"lattice_angstrom": [[9.567, 5.524, 0.0], [-9.567, 5.524, 0.0], [0.0, 0.0, 45.043]], "sites_fractional": [["Ga", 0.0054, 0.4939, 0.6245], ["Ga", 0.1676, 0.831, 0.6215], ["Ga", 0.0006, 0.0003, 0.6213], ["Ga", 0.1688, 0.328, 0.6221], ["Ga", 0.3331, 0.6647, 0.6211], ["Ga", 0.3321, 0.1635, 0.6214], ["Ga", 0.4991, 0.4973, 0.6226], ["Ga", 0.6641, 0.8305, 0.622], ["Ga", 0.4994, 0.0031, 0.6234], ["Ga", 0.6704, 0.3374, 0.6263], ["Ga", 0.8366, 0.6644, 0.6243], ["Ga", 0.8287, 0.1608, 0.6237], ["N", 0.1661, 0.663, 0.6085], ["N", 0.3339, 0.9986, 0.6076], ["N", 0.1675, 0.1641, 0.6071], ["N", 0.3346, 0.4981, 0.6076], ["N", 0.4986, 0.8351, 0.6087], ["N", 0.5026, 0.3325, 0.6098], ["N", 0.6687, 0.6641, 0.6093], ["N", 0.8303, 0.9961, 0.6084], ["N", 0.6673, 0.1704, 0.6098], ["N", 0.8392, 0.4984, 0.6101], ["N", 0.0001, 0.8321, 0.6092], ["N", 0.9983, 0.3244, 0.6091], ["Ga", 0.1661, 0.6657, 0.5652], ["Ga", 0.3338, 0.9999, 0.5649], ["Ga", 0.1669, 0.1668, 0.5646], ["Ga", 0.3336, 0.4995, 0.5648], ["Ga", 0.4997, 0.8342, 0.5653], ["Ga", 0.5011, 0.3334, 0.5658], ["Ga", 0.6674, 0.6663, 0.5657], ["Ga", 0.8328, 0.0, 0.5652], ["Ga", 0.6669, 0.168, 0.5661], ["Ga", 0.8342, 0.4994, 0.5664], ["Ga", 0.9996, 0.8329, 0.5655], ["Ga", 0.9995, 0.3319, 0.5658], ["N", 0.0, 0.5, 0.551], ["N", 0.1667, 0.8333, 0.551], ["N", 0.0, 0.0, 0.551], ["N", 0.1667, 0.3333, 0.551], ["N", 0.3333, 0.6667, 0.551], ["N", 0.3333, 0.1667, 0.551], ["N", 0.5, 0.5, 0.551], ["N", 0.6667, 0.8333, 0.551], ["N", 0.5, 0.0, 0.551], ["N", 0.6667, 0.3333, 0.551], ["N", 0.8333, 0.6667, 0.551], ["N", 0.8333, 0.1667, 0.551], ["Ga", 0.0, 0.5, 0.5076], ["Ga", 0.1667, 0.8333, 0.5076], ["Ga", 0.0, 0.0, 0.5076], ["Ga", 0.1667, 0.3333, 0.5076], ["Ga", 0.3333, 0.6667, 0.5076], ["Ga", 0.3333, 0.1667, 0.5076], ["Ga", 0.5, 0.5, 0.5076], ["Ga", 0.6667, 0.8333, 0.5076], ["Ga", 0.5, 0.0, 0.5076], ["Ga", 0.6667, 0.3333, 0.5076], ["Ga", 0.8333, 0.6667, 0.5076], ["Ga", 0.8333, 0.1667, 0.5076], ["N", 0.1667, 0.6667, 0.4934], ["N", 0.3333, 1.0, 0.4934], ["N", 0.1667, 0.1667, 0.4934], ["N", 0.3333, 0.5, 0.4934], ["N", 0.5, 0.8333, 0.4934], ["N", 0.5, 0.3333, 0.4934], ["N", 0.6667, 0.6667, 0.4934], ["N", 0.8333, 1.0, 0.4934], ["N", 0.6667, 0.1667, 0.4934], ["N", 0.8333, 0.5, 0.4934], ["N", 0.0, 0.8333, 0.4934], ["N", 1.0, 0.3333, 0.4934], ["Ga", 0.1667, 0.6667, 0.4499], ["Ga", 0.3333, 1.0, 0.4499], ["Ga", 0.1667, 0.1667, 0.4499], ["Ga", 0.3333, 0.5, 0.4499], ["Ga", 0.5, 0.8333, 0.4499], ["Ga", 0.5, 0.3333, 0.4499], ["Ga", 0.6667, 0.6667, 0.4499], ["Ga", 0.8333, 1.0, 0.4499], ["Ga", 0.6667, 0.1667, 0.4499], ["Ga", 0.8333, 0.5, 0.4499], ["Ga", 0.0, 0.8333, 0.4499], ["Ga", 1.0, 0.3333, 0.4499], ["N", 0.0, 0.5, 0.4357], ["N", 0.1667, 0.8333, 0.4357], ["N", 0.0, 0.0, 0.4357], ["N", 0.1667, 0.3333, 0.4357], ["N", 0.3333, 0.6667, 0.4357], ["N", 0.3333, 0.1667, 0.4357], ["N", 0.5, 0.5, 0.4357], ["N", 0.6667, 0.8333, 0.4357], ["N", 0.5, 0.0, 0.4357], ["N", 0.6667, 0.3333, 0.4357], ["N", 0.8333, 0.6667, 0.4357], ["N", 0.8333, 0.1667, 0.4357], ["Ga", 0.0, 0.5, 0.3923], ["Ga", 0.1667, 0.8333, 0.3923], ["Ga", 0.0, 0.0, 0.3923], ["Ga", 0.1667, 0.3333, 0.3923], ["Ga", 0.3333, 0.6667, 0.3923], ["Ga", 0.3333, 0.1667, 0.3923], ["Ga", 0.5, 0.5, 0.3923], ["Ga", 0.6667, 0.8333, 0.3923], ["Ga", 0.5, 0.0, 0.3923], ["Ga", 0.6667, 0.3333, 0.3923], ["Ga", 0.8333, 0.6667, 0.3923], ["Ga", 0.8333, 0.1667, 0.3923], ["N", 0.1667, 0.6667, 0.3781], ["N", 0.3333, 1.0, 0.3781], ["N", 0.1667, 0.1667, 0.3781], ["N", 0.3333, 0.5, 0.3781], ["N", 0.5, 0.8333, 0.3781], ["N", 0.5, 0.3333, 0.3781], ["N", 0.6667, 0.6667, 0.3781], ["N", 0.8333, 1.0, 0.3781], ["N", 0.6667, 0.1667, 0.3781], ["N", 0.8333, 0.5, 0.3781], ["N", 0.0, 0.8333, 0.3781], ["N", 1.0, 0.3333, 0.3781], ["H", 0.3333, 1.0, 0.3554], ["H", 0.1667, 0.1667, 0.3554], ["H", 0.3333, 0.5, 0.3554], ["H", 0.5, 0.8333, 0.3554], ["H", 0.6667, 0.6667, 0.3554], ["H", 0.6667, 0.1667, 0.3554], ["H", 0.8333, 0.5, 0.3554], ["H", 0.0, 0.8333, 0.3554], ["H", 1.0, 0.3333, 0.3554], ["Ga", 0.0008, 0.5021, 0.0025], ["Ga", 0.1697, 0.8401, 0.0012], ["Ga", 0.0024, 0.9999, 0.9998], ["Ga", 0.1615, 0.3302, 0.0014], ["Ga", 0.3321, 0.6704, 0.9989], ["Ga", 0.3305, 0.1689, 0.0001], ["Ga", 0.4988, 0.5007, 0.9995], ["Ga", 0.6734, 0.8405, 0.9992], ["Ga", 0.4985, 0.0022, 0.9995], ["Ga", 0.659, 0.3294, 0.9979], ["Ga", 0.8367, 0.6678, 0.0006], ["Ga", 0.8309, 0.1737, 0.9994], ["N", 0.167, 0.6713, 0.0147], ["N", 0.3356, 0.0052, 0.0147], ["N", 0.1655, 0.166, 0.0153], ["N", 0.3313, 0.502, 0.0129], ["N", 0.5024, 0.8356, 0.0127], ["N", 0.4982, 0.3349, 0.0144], ["N", 0.668, 0.6694, 0.0128], ["N", 0.8385, 0.0088, 0.0135], ["N", 0.6621, 0.1668, 0.0143], ["N", 0.8282, 0.4956, 0.0134], ["N", 0.0011, 0.8349, 0.0154], ["N", 0.9981, 0.3347, 0.0155], ["Ga", 0.167, 0.6676, 0.0578], ["Ga", 0.3341, 0.0013, 0.0577], ["Ga", 0.1666, 0.166, 0.0579], ["Ga", 0.3331, 0.5003, 0.057], ["Ga", 0.5005, 0.834, 0.0569], ["Ga", 0.5, 0.3332, 0.0573], ["Ga", 0.6668, 0.6671, 0.057], ["Ga", 0.8348, 0.0021, 0.0571], ["Ga", 0.6659, 0.1669, 0.0573], ["Ga", 0.8316, 0.4985, 0.0572], ["Ga", 0.0004, 0.834, 0.058], ["Ga", 0.9993, 0.3326, 0.0581], ["N", 0.0, 0.5, 0.0719], ["N", 0.1667, 0.8333, 0.0719], ["N", 0.0, 0.0, 0.0719], ["N", 0.1667, 0.3333, 0.0719], ["N", 0.3333, 0.6667, 0.0719], ["N", 0.3333, 0.1667, 0.0719], ["N", 0.5, 0.5, 0.0719], ["N", 0.6667, 0.8333, 0.0719], ["N", 0.5, 0.0, 0.0719], ["N", 0.6667, 0.3333, 0.0719], ["N", 0.8333, 0.6667, 0.0719], ["N", 0.8333, 0.1667, 0.0719], ["Ga", 0.0, 0.5, 0.1153], ["Ga", 0.1667, 0.8333, 0.1153], ["Ga", 0.0, 0.0, 0.1153], ["Ga", 0.1667, 0.3333, 0.1153], ["Ga", 0.3333, 0.6667, 0.1153], ["Ga", 0.3333, 0.1667, 0.1153], ["Ga", 0.5, 0.5, 0.1153], ["Ga", 0.6667, 0.8333, 0.1153], ["Ga", 0.5, 0.0, 0.1153], ["Ga", 0.6667, 0.3333, 0.1153], ["Ga", 0.8333, 0.6667, 0.1153], ["Ga", 0.8333, 0.1667, 0.1153], ["N", 0.1667, 0.6667, 0.1295], ["N", 0.3333, 1.0, 0.1295], ["N", 0.1667, 0.1667, 0.1295], ["N", 0.3333, 0.5, 0.1295], ["N", 0.5, 0.8333, 0.1295], ["N", 0.5, 0.3333, 0.1295], ["N", 0.6667, 0.6667, 0.1295], ["N", 0.8333, 1.0, 0.1295], ["N", 0.6667, 0.1667, 0.1295], ["N", 0.8333, 0.5, 0.1295], ["N", 0.0, 0.8333, 0.1295], ["N", 1.0, 0.3333, 0.1295], ["Ga", 0.1667, 0.6667, 0.173], ["Ga", 0.3333, 1.0, 0.173], ["Ga", 0.1667, 0.1667, 0.173], ["Ga", 0.3333, 0.5, 0.173], ["Ga", 0.5, 0.8333, 0.173], ["Ga", 0.5, 0.3333, 0.173], ["Ga", 0.6667, 0.6667, 0.173], ["Ga", 0.8333, 1.0, 0.173], ["Ga", 0.6667, 0.1667, 0.173], ["Ga", 0.8333, 0.5, 0.173], ["Ga", 0.0, 0.8333, 0.173], ["Ga", 1.0, 0.3333, 0.173], ["N", 0.0, 0.5, 0.1872], ["N", 0.1667, 0.8333, 0.1872], ["N", 0.0, 0.0, 0.1872], ["N", 0.1667, 0.3333, 0.1872], ["N", 0.3333, 0.6667, 0.1872], ["N", 0.3333, 0.1667, 0.1872], ["N", 0.5, 0.5, 0.1872], ["N", 0.6667, 0.8333, 0.1872], ["N", 0.5, 0.0, 0.1872], ["N", 0.6667, 0.3333, 0.1872], ["N", 0.8333, 0.6667, 0.1872], ["N", 0.8333, 0.1667, 0.1872], ["Ga", 0.0, 0.5, 0.2306], ["Ga", 0.1667, 0.8333, 0.2306], ["Ga", 0.0, 0.0, 0.2306], ["Ga", 0.1667, 0.3333, 0.2306], ["Ga", 0.3333, 0.6667, 0.2306], ["Ga", 0.3333, 0.1667, 0.2306], ["Ga", 0.5, 0.5, 0.2306], ["Ga", 0.6667, 0.8333, 0.2306], ["Ga", 0.5, 0.0, 0.2306], ["Ga", 0.6667, 0.3333, 0.2306], ["Ga", 0.8333, 0.6667, 0.2306], ["Ga", 0.8333, 0.1667, 0.2306], ["N", 0.1667, 0.6667, 0.2449], ["N", 0.3333, 1.0, 0.2449], ["N", 0.1667, 0.1667, 0.2449], ["N", 0.3333, 0.5, 0.2449], ["N", 0.5, 0.8333, 0.2449], ["N", 0.5, 0.3333, 0.2449], ["N", 0.6667, 0.6667, 0.2449], ["N", 0.8333, 1.0, 0.2449], ["N", 0.6667, 0.1667, 0.2449], ["N", 0.8333, 0.5, 0.2449], ["N", 0.0, 0.8333, 0.2449], ["N", 1.0, 0.3333, 0.2449], ["H", 0.3333, 1.0, 0.2675], ["H", 0.1667, 0.1667, 0.2675], ["H", 0.3333, 0.5, 0.2675], ["H", 0.5, 0.8333, 0.2675], ["H", 0.6667, 0.6667, 0.2675], ["H", 0.6667, 0.1667, 0.2675], ["H", 0.8333, 0.5, 0.2675], ["H", 0.0, 0.8333, 0.2675], ["H", 1.0, 0.3333, 0.2675], ["Ti", 0.7744, 0.0889, 0.7963], ["O", 0.1837, 0.0206, 0.7068], ["Ti", 0.7927, 0.9387, 0.9245], ["O", 0.2287, 0.0177, 0.8471], ["O", 0.0814, 0.4835, 0.8065], ["O", 0.1951, 0.84, 0.6618], ["Ti", 0.848, 0.8028, 0.7382], ["Ti", 0.8358, 0.6374, 0.8347], ["O", 0.8998, 0.1161, 0.7676], ["O", 0.8069, 0.2223, 0.9609], ["O", 0.0202, 0.4906, 0.9615], ["O", 0.9058, 0.6822, 0.7287], ["O", 0.167, 0.2637, 0.8573], ["O", 0.6785, 0.0452, 0.9176], ["O", 0.2699, 0.5305, 0.7652], ["Be", 0.9083, 0.3585, 0.946], ["O", 0.9505, 0.8387, 0.8558], ["O", 0.4146, 0.4211, 0.8288], ["Ti", 0.3087, 0.9836, 0.683], ["O", 0.8136, 0.7644, 0.8091], ["O", 0.3116, 0.6863, 0.9587], ["Ti", 0.8875, 0.0475, 0.6878], ["O", 0.4803, 0.7805, 0.8537], ["O", 0.6327, 0.8159, 0.6627], ["O", 0.4006, 0.8659, 0.9021], ["O", 0.4586, 0.1419, 0.9151], ["O", 0.1083, 0.636, 0.7552], ["Be", 0.4986, 0.4263, 0.6937], ["Ti", 0.8092, 0.4021, 0.8778], ["Ti", 0.6601, 0.1945, 0.928], ["O", 0.8961, 0.1869, 0.8254], ["Be", 0.5669, 0.58, 0.7394], ["O", 0.4394, 0.5449, 0.8815], ["O", 0.7237, 0.8789, 0.9599], ["Ti", 0.013, 0.8116, 0.9375], ["Ti", 0.0593, 0.1219, 0.7781], ["O", 0.0558, 0.4756, 0.6624], ["O", 0.63, 0.5175, 0.7136], ["Ti", 0.5524, 0.0553, 0.7458], ["O", 0.3376, 0.6303, 0.6621], ["O", 0.3135, 0.1796, 0.959], ["O", 0.1782, 0.491, 0.7081], ["Be", 0.364, 0.7963, 0.8695], ["Ti", 0.2009, 0.1935, 0.6897], ["O", 0.651, 0.23, 0.8812], ["O", 0.8496, 0.6554, 0.665], ["O", 0.2187, 0.9411, 0.7613], ["O", 0.6855, 0.6685, 0.864], ["O", 0.5054, 0.5128, 0.6646], ["O", 0.6511, 0.0543, 0.7145], ["O", 0.3492, 0.9027, 0.7154], ["Be", 0.825, 0.7737, 0.8799], ["O", 0.6973, 0.4556, 0.8433], ["O", 0.5686, 0.399, 0.8997], ["O", 0.4558, 0.613, 0.7204], ["O", 0.686, 0.3733, 0.6673], ["Ti", 0.0665, 0.5795, 0.8431], ["O", 0.6316, 0.8212, 0.9001], ["Be", 0.1991, 0.4762, 0.6734], ["O", 0.4913, 0.1822, 0.7396], ["Ti", 0.1606, 0.6072, 0.9355], ["Ti", 0.4611, 0.3319, 0.9373], ["O", 0.3645, 0.3158, 0.709], ["O", 0.9806, 0.6417, 0.8157], ["Ti", 0.1368, 0.8779, 0.8704], ["O", 0.4929, 0.4763, 0.9589], ["O", 0.9284, 0.6042, 0.8693], ["Ti", 0.3955, 0.2535, 0.757], ["O", 0.3665, 0.2057, 0.7963], ["Ti", 0.2702, 0.8246, 0.7511], ["O", 0.4851, 0.0129, 0.9581], ["O", 0.1965, 0.8716, 0.9603], ["O", 0.6702, 0.1464, 0.7773], ["O", 0.1696, 0.4827, 0.911], ["O", 0.7867, 0.1184, 0.6645], ["O", 0.4405, 0.8896, 0.7676], ["O", 0.311, 0.143, 0.6618], ["O", 0.9193, 0.4828, 0.7115], ["O", 0.499, 0.0306, 0.6644], ["O", 0.677, 0.9021, 0.8061], ["Be", 0.5108, 0.2335, 0.8855], ["O", 0.0506, 0.0389, 0.8131], ["Be", 0.0379, 0.4749, 0.6963], ["Ti", 0.1277, 0.1644, 0.9375], ["O", 0.811, 0.8808, 0.7074], ["Be", 0.295, 0.5373, 0.7307], ["Be", 0.5581, 0.9062, 0.9058], ["O", 0.963, 0.1017, 0.9169], ["Ti", 0.2539, 0.4195, 0.8857], ["O", 0.0351, 0.1727, 0.708], ["Be", 0.5384, 0.793, 0.8224], ["Be", 0.9395, 0.8957, 0.8239], ["Ti", 0.4977, 0.6651, 0.6805], ["Be", 0.6785, 0.7579, 0.7922], ["O", 0.9954, 0.947, 0.7559], ["O", 0.2134, 0.7595, 0.8581], ["O", 0.4275, 0.2526, 0.8595], ["O", 0.8719, 0.8206, 0.9116], ["Ti", 0.3782, 0.4875, 0.7931], ["O", 0.5106, 0.662, 0.8037], ["O", 0.2063, 0.1713, 0.7512], ["Ti", 0.2822, 0.2032, 0.8322], ["O", 0.1138, 0.2785, 0.9625], ["O", 0.1804, 0.9603, 0.9068], ["O", 0.8932, 0.6857, 0.9618], ["Ti", 0.7837, 0.5224, 0.6922], ["Be", 0.9795, 0.5996, 0.7355], ["Ti", 0.5402, 0.4587, 0.8619], ["O", 0.1808, 0.3046, 0.8004], ["O", 0.8382, 0.3681, 0.9171], ["Be", 0.6399, 0.0714, 0.6809], ["O", 0.6806, 0.7135, 0.7583], ["O", 0.4724, 0.4512, 0.764], ["Ti", 0.3434, 0.9626, 0.9315], ["O", 0.2817, 0.2985, 0.9133], ["O", 0.0044, 0.0377, 0.6612], ["O", 0.2036, 0.3377, 0.6625], ["O", 0.0312, 0.9827, 0.9591], ["O", 0.9394, 0.3903, 0.8567], ["Be", 0.1403, 0.5404, 0.7754], ["Ti", 0.075, 0.3328, 0.831], ["Be", 0.1497, 0.0049, 0.7412], ["O", 0.0825, 0.7024, 0.9181], ["O", 0.6123, 0.3065, 0.957], ["O", 0.1953, 0.5022, 0.8535], ["Be", 0.5583, 0.7089, 0.875]]}, "definitions": "The barrier for holes is the channel's valence edge less the insulator's, and that for electrons is the insulator's conduction edge less the channel's. By our own rule, the glass's valence edge passes over one filled level for every 20 anions, which in oxides usually puts it 0.2 to 0.7 eV under the highest, and with nitrogen can put it further. Its conduction edge passes over up to as many empty levels that are spread over fewer than ten atoms.", "run_times": ["r²SCAN and HSE06 on the channel's crystal (4 atoms): 11 s on 16 vCPUs (Intel Xeon).", "melt, quench and vibrations of the glass with PET-MAD, 6 runs (117 atoms): 2,431 to 4,009 s each on 4 vCPUs (AMD EPYC).", "r²SCAN relaxation of the glass in the DFT code, 6 runs (117 atoms): 171 to 417 s each on 16 vCPUs (AMD EPYC).", "levels of the glass in the DFT code, once with HSE06 and twice with dielectric-dependent PBE0, 6 runs (117 atoms): 434 to 1,098 s each on 16 vCPUs (AMD EPYC, Intel Xeon).", "melt and quench of the insulator on the channel with PET-MAD, 10 runs (294 atoms): 985 to 2,356 s each on 16 vCPUs (AMD EPYC, Intel Xeon).", "r²SCAN relaxation of the stack in the DFT code, 10 runs (384 atoms): 344 to 1,113 s each on 16 vCPUs (Intel Xeon)."]}